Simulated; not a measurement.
{"formula": "Na2TcBr6", "space_group": "P2_1/c", "property": "relaxed structure and formation energy", "method": {"name": "r²SCAN+rVV10", "program": "dft"}, "notes": ["A learned potential took the relaxation's first steps, and DFT finished it. No distortion of lower symmetry was looked for, except any that an order of spins or orbitals brings, so the crystal may be unstable against one.", "The hull is built from a list of measured and predicted phases of these elements, in the same method. Most of those were relaxed by a learned potential and then loosely by DFT, which in a few left the potential's cell as it was.", "In our tests the cohesive energies of 22 transition metals missed by 0.4 eV per atom on average, and a compound carries its elements' errors in proportion.", "The density takes Tc's mass number as 98.", "A label such as Br1 counts that element's sites, in the structure's order.", "The formation energy is relative to bcc Na, hcp Tc and solid Br₂.", "Technetium has no stable isotope, so this crystal is radioactive.", "Without a U, the gap in r²SCAN+rVV10 of a compound with moments on an open d shell can be several times too narrow.", "r²SCAN+rVV10 can choose the wrong magnetic order, or give one to a crystal that really has none."], "values": {"formation_energy_eV_per_atom": -1.135, "energy_above_hull_meV_per_atom": 0, "cohesive_energy_eV_per_atom": 3.11, "band_gap_eV": 1.79, "gap_is_direct": false, "least_direct_gap_eV": 1.83, "density_g_per_cm3": 4.24, "volume_Å3_per_atom": 27.11, "magnetic_order": "antiferromagnetic", "kind_of_order_is_decided_in_this_method": true, "net_moment_μB_per_formula_unit": 0.0, "dimensions_of_bonding": 3, "is_polar": false, "nearest_neighbours_Å": {"Tc–Br": 2.52, "Na–Br": 2.95}, "neighbours": {"Na": "8 Br at 2.95 to 3.57 Å [1 more Br at 4.06 Å]", "Tc": "6 Br (4 at 2.52 and 2 at 2.53 Å) [TcBr₆ octahedron]", "Br1": "1 Tc at 2.52 Å and 2 Na at 2.95 and 2.96 Å", "Br2": "1 Tc at 2.52 Å and 3 Na (2 at 3.09 and 1 at 3.57 Å)", "Br3": "1 Tc at 2.53 Å and 3 Na (1 at 2.96, 1 at 3.10 and 1 at 3.40 Å)"}, "shortest_distances_of_other_pairs_Å": {"Na–Tc": 3.91}, "lowest_mixture_of_other_formulas": [{"formula": "TcBr4", "space_group": "Pbca", "share_of_atoms": 0.556, "formation_energy_eV_per_atom": -0.566, "structure_is_from": "the Materials Project"}, {"formula": "NaBr", "space_group": "Fm-3m", "share_of_atoms": 0.444, "formation_energy_eV_per_atom": -1.8, "structure_is_from": "the Materials Project"}], "energy_above_that_mixture_meV_per_atom": -21}, "structure": {"cell": {"a": 6.794, "b": 7.207, "c": 11.917, "beta": 123.25}, "sites": [["Na", "4e", 0.2979, 0.0951, 0.7599], ["Tc", "2a", 0, 0, 0], ["Br", "4e", 0.1189, 0.025, 0.2406], ["Br", "4e", 0.2303, 0.7023, 0.0547], ["Br", "4e", 0.3586, 0.1865, 0.057]], "relaxed_in": "r²SCAN+rVV10", "before_relaxation": {"source": "a calculated one from the Alexandria database", "space_group": "P2_1/c", "cell": {"a": 7.031, "b": 7.418, "c": 12.318, "beta": 123.22}, "sites": [["Na", "4e", 0.3018, 0.0948, 0.7645], ["Tc", "2a", 0, 0, 0], ["Br", "4e", 0.1066, 0.0301, 0.2325], ["Br", "4e", 0.2311, 0.7116, 0.0591], ["Br", "4e", 0.3485, 0.1845, 0.058]]}}, "notes_on_the_results": {"notes": ["Through its 8 Br, Na shares a face with 1 Tc, edges with 4 Na and 2 Tc, and corners with 6 Na and 1 Tc. Through its 6 Br, Tc shares faces with 2 Na, edges with 4 Na, and corners with 2 Na.", "Another structure of this formula, one built by analogy with a form of K₂TcBr₆, in space group Fm-3m, lies 96 meV per atom above the crystal.", "The band gap is indirect, from the zone-boundary point k = (0.5, 0, −0.5) to the zone-boundary point k = (0, 0, 0.5). The least direct gap lies at the zone-boundary point k = (0, 0, 0.5). Here k is in the reciprocal axes of the conventional cell."], "on_the_method": {"known_error": "On compounds with a large volume per atom in our tests, it missed measured formation enthalpies by 0.06 eV per atom and volumes by 1.7% on average. Its competing phases and elements may have used any of our builds. Put on one zero, their energies agreed within 0.13 meV per atom in nine of ten, but about one magnetic run in fifty ended in another state."}}, "run_times": {"relaxation_and_ground_state": ["The learned potential PET-MAD, first guess at the structure, which DFT may not use (18 atoms): 15 s on 4 vCPUs (AMD EPYC).", "r²SCAN+rVV10 single point, 13 runs (spin-polarised): from 6 s (36 atoms, 12 k-points, light settings) to 19 s (18 atoms, 90 k-points) on 16 vCPUs, summing to 2.4 min.", "r²SCAN+rVV10 single point (18 atoms, 24 k-points, light settings): 10 s on 4 vCPUs (AMD EPYC).", "r²SCAN+rVV10 relaxation (18 atoms, 24 k-points, spin-polarised, 5 steps): 10 s on 16 vCPUs (AMD EPYC).", "r²SCAN+rVV10 single point with band energies, 2 runs (18 atoms, 90 k-points, spin-polarised): 36 s (bands at 84 k-points) and 45 s (bands at 107 k-points) on 16 vCPUs.", "Together these used 65 vCPU-minutes."]}}